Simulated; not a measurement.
{"formula": "BaMn6O12", "space_group": "C2/m", "property": "relaxed structure and formation energy", "method": {"name": "r²SCAN+U (U = 1.7 eV on Mn)", "program": "dft", "known_error": "On oxides and halides with a U in our tests, it missed measured formation enthalpies by 0.03 eV per atom and volumes by 1% on average. Its competing phases and elements may have used any of our builds. Put on one zero, their energies agreed within 0.13 meV per atom in nine of ten, but about one magnetic run in fifty ended in another state."}, "notes": ["A learned potential took the relaxation's first steps, and DFT finished it. No distortion of lower symmetry was looked for, except any that an order of spins or orbitals brings, so the crystal may be unstable against one.", "The hull is built from a list of measured and predicted phases of these elements, in the same method. Most of those were relaxed by a learned potential and then loosely by DFT, which in a few left the potential's cell as it was.", "The energies of the metals with a U, and of O₂, F₂ and Cl₂, each have a shift that is fitted to measured formation enthalpies.", "A label such as Mn1 counts that element's sites, in the structure's order.", "The formation energy is relative to bcc Ba, Mn's fitted energy and O₂'s fitted energy.", "Our list of phases has no other structure of this formula, so none was compared.", "The relaxed crystal is itself among the listed phases, one from the Materials Project.", "In our tests on oxides, the gap in r²SCAN with a U missed measured ones by 0.5 eV on average, and was about as often too wide as too narrow.", "r²SCAN+U can choose the wrong magnetic order, or give one to a crystal that really has none."], "caution": "Some of these results are doubtful; see the notes after them.", "structure": {"cell": {"a": 13.861, "b": 8.612, "c": 9.688, "beta": 132.92}, "sites": [["Ba", "4g", 0, 0.2198, 0], ["Mn", "4i", 0.157, 0, 0.8126], ["Mn", "4i", 0.3529, 0, 0.5163], ["Mn", "8j", 0.1447, 0.1649, 0.4717], ["Mn", "8j", 0.1676, 0.336, 0.8193], ["O", "4i", 0.1425, 0, 0.5921], ["O", "4i", 0.1399, 0, 0.3346], ["O", "4i", 0.206, 0, 0.0759], ["O", "4i", 0.4468, 0, 0.2715], ["O", "8j", 0.0416, 0.1756, 0.7287], ["O", "8j", 0.1529, 0.326, 0.6124], ["O", "8j", 0.1654, 0.3369, 0.3623], ["O", "8j", 0.2096, 0.3359, 0.0563]], "relaxed_in": "r²SCAN+U (U = 1.7 eV on Mn)", "before_relaxation": {"source": "a calculated one from the Materials Project", "space_group": "C2/m", "cell": {"a": 13.79, "b": 8.683, "c": 9.782, "beta": 133.82}, "sites": [["Ba", "4g", 0, 0.2161, 0], ["Mn", "4i", 0.1626, 0, 0.8153], ["Mn", "4i", 0.3516, 0, 0.5196], ["Mn", "8j", 0.1482, 0.1657, 0.4796], ["Mn", "8j", 0.1639, 0.3341, 0.8154], ["O", "4i", 0.1497, 0, 0.6063], ["O", "4i", 0.1559, 0, 0.3497], ["O", "4i", 0.2038, 0, 0.0603], ["O", "4i", 0.4576, 0, 0.284], ["O", "8j", 0.0414, 0.1684, 0.7234], ["O", "8j", 0.1553, 0.3318, 0.6123], ["O", "8j", 0.1594, 0.3344, 0.3569], ["O", "8j", 0.2081, 0.3346, 0.0588]]}}, "values": {"formation_energy_eV_per_atom": -2.115, "energy_above_hull_meV_per_atom": 0, "band_gap_eV": 0.87, "density_g_per_cm3": 5.17, "volume_Å3_per_atom": 11.14, "magnetic_order": "antiferromagnetic", "kind_of_order_is_decided_in_this_method": true, "net_moment_μB_per_formula_unit": 0.0, "dimensions_of_bonding": 3, "is_polar": false, "nearest_neighbours_Å": {"Mn–O": 1.84, "Ba–O": 2.75}, "neighbours": {"Ba": "10 O at 2.75 to 3.07 Å [2 more O at 3.58 Å]", "Mn1 and Mn2": "6 O at 1.92 to 2.18 Å [MnO₆ octahedron, uneven bonds, angles 80 to 103°]", "Mn3 and Mn4": "6 O at 1.84 to 1.95 Å [MnO₆ octahedron, angles 81 to 98°]", "O1, O4 and O6": "3 Mn at 1.84 to 2.04 Å", "O2 and O3": "3 Mn (2 at 1.91 to 1.92 and 1 at 2.15 to 2.18 Å, the nearest two 95 to 96° apart) and 2 Ba at 3.05 to 3.07 Å", "O5": "3 Mn (1 at 1.90, 1 at 1.91 and 1 at 1.93 Å) and 1 Ba at 3.07 Å", "O7 and O8": "3 Mn at 1.94 to 1.96 Å and 1 Ba at 2.75 to 2.76 Å"}, "shortest_distances_of_other_pairs_Å": {"Mn–Mn": 2.82, "Ba–Mn": 3.56, "Ba–Ba": 3.79}, "lowest_mixture_of_other_formulas": [{"formula": "BaMn8O16", "space_group": "P-1", "share_of_atoms": 0.837, "formation_energy_eV_per_atom": -2.064, "structure_is_by_analogy": true}, {"formula": "BaMnO3", "space_group": "P6_3mc", "share_of_atoms": 0.096, "formation_energy_eV_per_atom": -2.539, "structure_is_from": "the Materials Project"}, {"formula": "Mn3O4", "space_group": "I4_1/amd", "share_of_atoms": 0.067, "formation_energy_eV_per_atom": -2.061}], "energy_above_that_mixture_meV_per_atom": -5}, "notes_on_the_results": {"notes": ["Through its 10 O, Ba shares faces with 1 Ba and 2 Mn, edges with 6 Mn, and corners with 12 Mn. Through its 6 O, each Mn shares a face with 0 to 1 Ba, edges with 0 to 2 Ba and 4 Mn, and corners with 1 to 4 Ba and 4 Mn (Mn–O–Mn 123 to 135°).", "In its magnetic order, a distortion shifts atoms by up to 0.02 Å, which is averaged out in the structure that is given. Before that averaging, Mn1 has 6 O at 1.91 to 2.15 Å; half of Mn3 has 6 O at 1.85 to 1.95 Å and half has 6 O at 1.85 to 1.96 Å.", "Occupations of the d shells' natural orbitals, out of 1 for each spin, with U = 1.7 eV on Mn: Mn2, majority 0.99 × 3, 0.95, 0.45 and minority 0.25, 0.17, 0.08, 0.07 × 2; Mn1, majority 0.99 × 3, 0.93, 0.44 and minority 0.25, 0.18, 0.08, 0.07 × 2; Mn4, majority 0.99 × 3, 0.50, 0.47 and minority 0.33, 0.32, 0.15, 0.13, 0.11; Mn3, majority 0.99 × 3, 0.53, 0.48 and minority 0.32, 0.30, 0.13 × 2, 0.11.", "The electrons with a U may settle in several states, and this is the lowest that a search found in this cell.", "Whether the band gap is direct is left open, since the calculated cell, of 76 atoms, is nearly 6 copies of a smaller one, whose bands it folds together."]}, "run_times": {"relaxation_and_ground_state": ["The learned potential PET-OMat, first guess at the structure, which DFT may not use (38 atoms): 15 s on 4 vCPUs (AMD EPYC).", "r²SCAN+U single point, 6 runs (38 atoms, 24 k-points, spin-polarised): 39 s to 1.9 min each on 4 vCPUs, summing to 6.8 min.", "r²SCAN+U single point (38 atoms, 6×6×6 k-mesh, spin-polarised): 4.3 min on 16 vCPUs (Intel Xeon).", "r²SCAN+U search for the lowest filling of the orbitals (38 atoms, 9 k-points, spin-polarised, light settings): 71 s on 4 vCPUs (Intel Xeon 6975P-C).", "r²SCAN+U search for the lowest filling of the orbitals (76 atoms, 4 k-points, spin-polarised, light settings): 25 s on 16 vCPUs (AMD EPYC).", "r²SCAN+U relaxation (38 atoms, 105 k-points, spin-polarised, 11 steps): 95 s on 16 vCPUs (AMD EPYC).", "r²SCAN+U relaxation (38 atoms, 105 k-points, spin-polarised, 9 steps): 9 s on one H100 GPU.", "r²SCAN+U single point, 69 runs (spin-polarised): from 18 s (38 atoms, 4×4×4 k-mesh, light settings) to 79 s (76 atoms, 48 k-points) on 16 vCPUs (AMD EPYC), summing to 42 min.", "r²SCAN+U relaxation, 11 runs (spin-polarised): from 37 s (38 atoms, 45 k-points, 2 steps) to 5.3 min (38 atoms, 105 k-points, 19 steps) on 16 vCPUs (AMD EPYC), summing to 22 min.", "r²SCAN+U single point with band energies, 2 runs (76 atoms, 48 k-points, spin-polarised): 3.7 min (bands at 42 k-points) and 5.9 min (bands at 79 k-points) on 16 vCPUs (AMD EPYC).", "Together these used 22 vCPU-hours and 9 s of an H100."]}}